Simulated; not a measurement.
{"material": "amorphous Si₀.₇Nb₀.₃O₁.₈₄N₀.₂ on 4H-SiC", "family": "amorphous insulators on GaN and silicon carbide", "design": {"channel": "4H-SiC", "host": "Si", "guest": "Nb", "share": 0.3, "nitrogen": 0.1}, "what": "one cell of amorphous Si₀.₇Nb₀.₃O₁.₈₄N₀.₂", "formula": "Nb11N7O67Si25", "method": "Quenched from the melt with the learned potential PET-MAD, which also gave the vibrations, and relaxed with its cell in r²SCAN (our DFT code). The gap with vibrations is from one snapshot, so its difference from the gap at rest is noisy. A gap is at Γ. It passes over one filled level for every 20 anions, and up to as many empty ones that are spread over fewer than ten atoms. The optical permittivity is from r²SCAN in VASP.", "check_against_measurements": {"summary": "Barriers for holes were compared with 18 photoemission values from three groups, mostly of simple oxides on GaN. A change of insulator within one group's values was 0.63 eV off, against 1.03 eV for predicting no change, but among the metal oxides alone it was hardly better than predicting no change. Barriers for electrons failed the same check (1.6 eV off, no better than no change), and oxynitrides, the interface's own dipole and the other properties are unchecked.", "properties": {"barrier for holes": {"bar": "missed, with an error in a change of 0.63 eV, where 0.5 was allowed and predicting no change gives 1.03", "least_change_taken_as_resolved": "0.65 eV"}}, "failed": {"barrier for electrons": "an error in a change of 1.63 eV, against a bar of 0.50 and 1.60 for predicting no change"}}, "known_limit": "Against 12 measured cases on GaN and SiC, ten of this method's conduction edges were within about 0.8 eV, as often high as low. MgO's was about 3 eV too low, and that of an oxide of Al and Ti 1.5 eV too high. So a change in the barrier for electrons between insulators was no better than predicting none.", "caveats": ["By our own rule, a cell is partly crystallised if its cations' strongest Bragg peak is over half a perfect crystal's. Glassy ones have 0.15 to 0.4 of it, and some lie between.", "The hybrid's gaps of these glasses can miss those of real films by about 2 eV either way. Silica's is 9.9 eV against a measured 8.9 (Afanas'ev and Stesmans, 2000), and MgO's barriers on GaN are 2.3 eV for holes and 0.1 for electrons, against a measured 1.2 and 2.8 (Supardan and colleagues, 2019)."], "quench_ps": 13.8, "partly_crystallised": false, "density_g_cm3": 2.848, "optical_permittivity_zz": 2.832, "gap_ev": {"r2scan": 3.304, "hse06": 4.3, "dielectric_dependent_pbe0": 5.971, "dielectric_dependent_pbe0_with_vibrations": 5.572}, "cations": {"Nb": {"anions_around": 4.818, "median_bond_angstrom": 1.942}, "Si": {"anions_around": 4.0, "median_bond_angstrom": 1.63}}, "largest_force_left_ev_angstrom": 0.025, "structure_from_learned_potential": {"lattice_angstrom": [[11.963, 0.0, 0.0], [0.0, 11.963, 0.0], [0.0, 0.0, 11.963]], "sites_fractional": [["O", 0.4641, 0.061, 0.7474], ["Nb", 0.0343, 0.6552, 0.0131], ["O", 0.9706, 0.3852, 0.943], ["N", 0.1562, 0.2286, 0.0307], ["Nb", 0.5244, 0.1212, 0.4547], ["O", 0.8194, 0.5193, 0.3516], ["Nb", 0.7662, 0.6593, 0.3027], ["O", 0.6025, 0.8883, 0.77], ["O", 0.3376, 0.5324, 0.0225], ["Si", 0.5441, 0.9312, 0.2772], ["O", 0.2798, 0.7318, 0.7103], ["O", 0.8857, 0.9954, 0.9127], ["O", 0.818, 0.2015, 0.853], ["Si", 0.2928, 0.2056, 0.0238], ["O", 0.6398, 0.6796, 0.383], ["O", 0.1439, 0.5478, 0.5632], ["O", 0.6014, 0.3447, 0.2175], ["Si", 0.3148, 0.9964, 0.1724], ["Nb", 0.0511, 0.1911, 0.1353], ["O", 0.0736, 0.7484, 0.4349], ["O", 0.215, 0.5848, 0.3252], ["Nb", 0.9108, 0.0229, 0.5763], ["Si", 0.8227, 0.4663, 0.4782], ["O", 0.6723, 0.0445, 0.8935], ["Si", 0.9346, 0.4679, 0.8418], ["O", 0.5878, 0.0291, 0.5766], ["O", 0.2482, 0.9236, 0.5933], ["O", 0.3734, 0.3169, 0.0438], ["Nb", 0.1101, 0.0518, 0.3392], ["Si", 0.3956, 0.426, 0.9718], ["O", 0.8067, 0.0288, 0.7096], ["O", 0.2916, 0.9189, 0.063], ["O", 0.3856, 0.0751, 0.5125], ["O", 0.3186, 0.7349, 0.5017], ["O", 0.142, 0.6419, 0.89], ["Si", 0.797, 0.0676, 0.8374], ["O", 0.803, 0.1164, 0.4924], ["Si", 0.211, 0.7425, 0.8297], ["O", 0.9359, 0.3074, 0.1438], ["Si", 0.7386, 0.8446, 0.1182], ["O", 0.0046, 0.6728, 0.673], ["Si", 0.3234, 0.8151, 0.6132], ["Si", 0.9205, 0.4144, 0.0663], ["N", 0.7256, 0.8445, 0.9747], ["O", 0.0115, 0.8197, 0.2389], ["O", 0.155, 0.6469, 0.1116], ["N", 0.9847, 0.9637, 0.415], ["Si", 0.2618, 0.0584, 0.5686], ["Si", 0.6206, 0.9179, 0.9031], ["O", 0.496, 0.9031, 0.9599], ["O", 0.563, 0.4694, 0.7061], ["O", 0.5426, 0.6428, 0.5872], ["O", 0.0194, 0.4635, 0.7354], ["Si", 0.3387, 0.0819, 0.7972], ["O", 0.3362, 0.1686, 0.8986], ["O", 0.4362, 0.2364, 0.3704], ["O", 0.647, 0.5666, 0.1875], ["O", 0.7506, 0.268, 0.6546], ["O", 0.7851, 0.7225, 0.16], ["O", 0.4037, 0.3981, 0.8371], ["N", 0.0307, 0.0326, 0.1563], ["O", 0.8228, 0.3339, 0.4611], ["O", 0.6988, 0.8329, 0.5481], ["Si", 0.9705, 0.9056, 0.1405], ["O", 0.8355, 0.9319, 0.1537], ["O", 0.5403, 0.4552, 0.9649], ["Si", 0.3589, 0.8883, 0.9513], ["Si", 0.5388, 0.4068, 0.8207], ["Si", 0.7564, 0.299, 0.784], ["N", 0.969, 0.8124, 0.0231], ["O", 0.5089, 0.8577, 0.3844], ["O", 0.6315, 0.8699, 0.1954], ["O", 0.7151, 0.5059, 0.5504], ["O", 0.0018, 0.1213, 0.6233], ["O", 0.6232, 0.2426, 0.4833], ["Nb", 0.5765, 0.775, 0.5031], ["Si", 0.9938, 0.7967, 0.7269], ["Si", 0.5331, 0.9652, 0.6821], ["O", 0.6275, 0.308, 0.8334], ["O", 0.1087, 0.827, 0.7956], ["O", 0.1103, 0.2041, 0.2802], ["O", 0.3129, 0.7661, 0.917], ["O", 0.7807, 0.4225, 0.0538], ["N", 0.3895, 0.4606, 0.2557], ["O", 0.456, 0.8594, 0.6215], ["O", 0.9724, 0.8811, 0.6277], ["O", 0.9337, 0.5118, 0.5373], ["O", 0.4406, 0.9649, 0.2052], ["Si", 0.5827, 0.5151, 0.5783], ["Nb", 0.6392, 0.445, 0.1071], ["Nb", 0.3005, 0.588, 0.1749], ["Si", 0.8679, 0.8604, 0.9278], ["O", 0.5904, 0.0478, 0.3343], ["O", 0.1734, 0.1029, 0.4811], ["O", 0.8132, 0.421, 0.7989], ["O", 0.3081, 0.9604, 0.8473], ["N", 0.2269, 0.9749, 0.2797], ["O", 0.3297, 0.1227, 0.1237], ["Si", 0.9804, 0.8313, 0.3712], ["Nb", 0.4861, 0.3806, 0.3355], ["O", 0.8638, 0.7551, 0.3799], ["O", 0.8867, 0.7981, 0.8104], ["Nb", 0.1908, 0.653, 0.4552], ["O", 0.5137, 0.4551, 0.4783], ["Si", 0.7545, 0.2353, 0.5239], ["Si", 0.0238, 0.5479, 0.6306], ["O", 0.9655, 0.5351, 0.1072], ["O", 0.2615, 0.1167, 0.6919], ["O", 0.384, 0.7018, 0.1929], ["O", 0.9302, 0.5899, 0.8993]]}, "structure_after_r2scan": {"lattice_angstrom": [[11.56, 0.084, 0.087], [0.084, 12.386, -0.036], [0.087, -0.036, 11.786]], "sites_fractional": [["O", 0.4685, 0.0587, 0.7437], ["Nb", 0.0214, 0.6575, 0.0195], ["O", 0.9712, 0.3959, 0.9551], ["N", 0.152, 0.2228, 0.0362], ["Nb", 0.5303, 0.1188, 0.4517], ["O", 0.8292, 0.5291, 0.3502], ["Nb", 0.7706, 0.6618, 0.2975], ["O", 0.6112, 0.8929, 0.77], ["O", 0.3154, 0.5137, 0.0116], ["Si", 0.5409, 0.9225, 0.2795], ["O", 0.2728, 0.7434, 0.7087], ["O", 0.8865, 0.9921, 0.9036], ["O", 0.8202, 0.1982, 0.8549], ["Si", 0.2937, 0.1989, 0.0287], ["O", 0.6389, 0.6787, 0.3836], ["O", 0.1536, 0.5538, 0.5665], ["O", 0.6428, 0.3681, 0.2618], ["Si", 0.3174, 0.999, 0.1714], ["Nb", 0.0397, 0.1933, 0.1401], ["O", 0.0826, 0.7413, 0.4264], ["O", 0.2525, 0.5801, 0.3289], ["Nb", 0.9131, 0.0144, 0.5799], ["Si", 0.8259, 0.4681, 0.4733], ["O", 0.6674, 0.0465, 0.9004], ["Si", 0.9338, 0.4706, 0.8498], ["O", 0.5941, 0.025, 0.5686], ["O", 0.2439, 0.9336, 0.5885], ["O", 0.3712, 0.3082, 0.0451], ["Nb", 0.1071, 0.0507, 0.3362], ["Si", 0.3884, 0.4121, 0.9694], ["O", 0.7949, 0.0368, 0.7056], ["O", 0.2769, 0.9353, 0.0579], ["O", 0.3844, 0.0821, 0.5072], ["O", 0.3232, 0.745, 0.5022], ["O", 0.1295, 0.6531, 0.8902], ["Si", 0.7935, 0.0697, 0.8376], ["O", 0.8364, 0.13, 0.489], ["Si", 0.1966, 0.7518, 0.8285], ["O", 0.9311, 0.3171, 0.1539], ["Si", 0.7424, 0.8412, 0.1222], ["O", 0.9948, 0.6682, 0.6706], ["Si", 0.3181, 0.8271, 0.6138], ["Si", 0.9058, 0.421, 0.0776], ["N", 0.7219, 0.8507, 0.9795], ["O", 0.0226, 0.8261, 0.2355], ["O", 0.1521, 0.641, 0.1148], ["N", 0.9908, 0.9563, 0.4184], ["Si", 0.2551, 0.0651, 0.5665], ["Si", 0.6178, 0.923, 0.9057], ["O", 0.4873, 0.9066, 0.9568], ["O", 0.5626, 0.4738, 0.7125], ["O", 0.5313, 0.6387, 0.5879], ["O", 0.0258, 0.4705, 0.7434], ["Si", 0.3385, 0.0803, 0.7949], ["O", 0.3394, 0.1569, 0.9035], ["O", 0.4497, 0.2369, 0.3595], ["O", 0.651, 0.5854, 0.1842], ["O", 0.7748, 0.2734, 0.6514], ["O", 0.8023, 0.724, 0.1533], ["O", 0.3988, 0.3831, 0.8334], ["N", 0.0268, 0.0366, 0.1592], ["O", 0.8242, 0.3408, 0.4492], ["O", 0.6883, 0.8254, 0.5521], ["Si", 0.9741, 0.9111, 0.1401], ["O", 0.8339, 0.9314, 0.1601], ["O", 0.5338, 0.4477, 0.9645], ["Si", 0.3468, 0.8955, 0.9468], ["Si", 0.5379, 0.4023, 0.8217], ["Si", 0.7636, 0.2969, 0.7842], ["N", 0.9715, 0.8184, 0.0204], ["O", 0.4964, 0.8567, 0.388], ["O", 0.6367, 0.8504, 0.2121], ["O", 0.7133, 0.507, 0.5471], ["O", 0.023, 0.0747, 0.6487], ["O", 0.6327, 0.2339, 0.4877], ["Nb", 0.5662, 0.7671, 0.5025], ["Si", 0.975, 0.7897, 0.7188], ["Si", 0.5408, 0.9641, 0.6783], ["O", 0.6265, 0.3026, 0.8221], ["O", 0.0909, 0.8295, 0.7851], ["O", 0.1054, 0.2014, 0.2821], ["O", 0.297, 0.7775, 0.9193], ["O", 0.7625, 0.4245, 0.0636], ["N", 0.4441, 0.4585, 0.2162], ["O", 0.4552, 0.8637, 0.6257], ["O", 0.9399, 0.8622, 0.6147], ["O", 0.9399, 0.5029, 0.5395], ["O", 0.4463, 0.9519, 0.1904], ["Si", 0.5776, 0.5161, 0.5824], ["Nb", 0.615, 0.4587, 0.1311], ["Nb", 0.3043, 0.584, 0.1609], ["Si", 0.8663, 0.8633, 0.926], ["O", 0.5894, 0.0378, 0.3298], ["O", 0.1653, 0.1119, 0.4794], ["O", 0.8146, 0.4165, 0.8057], ["O", 0.3009, 0.9609, 0.836], ["N", 0.2337, 0.9772, 0.2857], ["O", 0.3377, 0.1227, 0.1308], ["Si", 0.9864, 0.8295, 0.3698], ["Nb", 0.5006, 0.377, 0.3401], ["O", 0.8662, 0.7578, 0.377], ["O", 0.8702, 0.7931, 0.8111], ["Nb", 0.2044, 0.6516, 0.4554], ["O", 0.505, 0.4513, 0.4856], ["Si", 0.7711, 0.24, 0.5193], ["Si", 0.0268, 0.5473, 0.6333], ["O", 0.9507, 0.5405, 0.1167], ["O", 0.2608, 0.1221, 0.6911], ["O", 0.3919, 0.6923, 0.1535], ["O", 0.92, 0.5906, 0.9058]]}, "run_times": ["r²SCAN and HSE06 on the channel's crystal in our DFT code (8 atoms): 8 s on 16 vCPUs (Intel Xeon).", "melt, quench and vibrations of the glass with PET-MAD, 6 runs (110 atoms): 2,064 to 2,409 s each on 4 vCPUs (AMD EPYC).", "r²SCAN relaxation of the glass in our DFT code, 6 runs (110 atoms): 165 to 883 s each on 16 vCPUs (AMD EPYC, Intel Xeon).", "levels of the glass in our DFT code, once with HSE06 and twice with dielectric-dependent PBE0, 6 runs (110 atoms): 174 to 503 s each on 16 vCPUs (AMD EPYC, Intel Xeon).", "melt and quench of the insulator on the channel with PET-MAD, 10 runs (283 atoms): 642 to 3,056 s each on 16 vCPUs (AMD EPYC, Intel Xeon).", "r²SCAN relaxation of the stack in our DFT code, 10 runs (379 atoms): 185 to 253 s each on 16 vCPUs (AMD EPYC)."]}